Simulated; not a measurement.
{"material": "AgMg(110) on ZrO₂(110) (polar orthorhombic hafnia structure)", "family": "metal films on oxides and halides", "design": {"metal": "AgMg(110)", "substrate": "o-ZrO2(110)"}, "interface": "AgMg(110) on ZrO₂(110) (polar orthorhombic hafnia structure)", "metal_structure": "caesium chloride", "model": "A clean film on a clean face, at 0 K. It is strained to a common cell with at least six of its atoms to a layer, and never to a smaller one or a multiple of that, even where the two lattices match, so it usually meets the face at many different sites. The work of adhesion is the work to part them, or twice the metal's surface energy if that is less. The contact angle follows from it by the Young–Dupré equation.", "method": "r²SCAN+rVV10 with PAW at 450 eV, in the DFT code. The learned potential PET-MAD searched for the face's reconstruction and the film's placing, and DFT relaxed the lowest that it found, with the ceramic's lower half held and the film's outer layers rigid. There is no dipole correction. Each material's crystal and surface energy, and an insulator's band edges, were calculated once beforehand, and aren't among this design's timed runs.", "check_against_measurements": {"summary": "The work of adhesion was compared with published wetting, mostly read at second hand (Harding 1970, Ogino 1973, Li 1992, Gladkikh 2015, and others). Nearly all is of liquid drops, whose works were divided by 0.78, the median ratio of the liquids' measured tensions to the calculated surface energies. On 46 pairs, changes were 0.73 J/m² off, against 0.84 for predicting none, but changes of substrate alone were no better than predicting none, and Fe, Co and Ni on silica came out about 1 J/m² too low. So the least change is supported only for a change of metal. A single contact angle, fitted to all pairs, does better, at 0.60. Pairs that reacted in the laboratory were left out, though some are allowed here, such as Ti on MgO. The angle was not scored, and the height and the barrier are unchecked. Three pairs that were found later, on Y₂O₃ and BaTiO₃, were missed by 0.4 to 0.6 J/m², and leave those figures nearly as they are. Only 16 of the listed crystals were compared, so the rest are unchecked, as are films of Sb, Bi and compounds.", "properties": {"work of adhesion": {"bar": "missed, with an error in a change of 0.73 J/m² where at most 0.45 was allowed, and 73% of signs right where 80% were needed", "least_change_taken_as_resolved": "0.8 J/m²"}}, "failed": {"a work of adhesion's change between two substrates": "an error in a change of 0.68 J/m², against a bar of 0.45 and 0.60 for predicting no change"}}, "known_limit": "The work to part is the strained film's, while the metal's surface energy is the unstrained one. The contact angle, the cap on the work of adhesion and any interface energy therefore mix the two, and may be biased where the strain changes the film's area by over 5%, as it does in this cell. The size of that bias wasn't calculated.", "warnings": ["The film is perfectly ordered, and none of its elements is let gather at a face. Its contact angle is only formal."], "caution": "Some of these results are doubtful; see the notes after them.", "work_of_adhesion_J_per_m2": 1.47, "work_to_part_J_per_m2": 1.47, "work_to_part_before_sides_relax_J_per_m2": 2.4, "work_to_part_by_PET_MAD_J_per_m2": 1.43, "given_back_as_sides_relax_J_per_m2": {"film": 0.48, "ceramic": 0.45}, "contact_angle_degrees": 70, "metal_surface_energy_J_per_m2": 1.09, "ceramic_surface_energy_mean_of_both_faces_J_per_m2": 1.87, "first_layer_above_highest_ceramic_atom_angstrom": 2.19, "first_layer_to_nearest_ceramic_atom": {"Ag–O": {"least_angstrom": 3.12, "mean_angstrom": 3.34, "film_atoms": 8, "film_atoms_near_the_least": 5, "near_means_within_angstrom": 0.35}, "Ag–Zr": {"least_angstrom": 3.06, "mean_angstrom": 3.24, "film_atoms": 8, "film_atoms_near_the_least": 6, "near_means_within_angstrom": 0.35}, "Mg–O": {"least_angstrom": 1.93, "mean_angstrom": 2.24, "film_atoms": 8, "film_atoms_near_the_least": 6, "near_means_within_angstrom": 0.35}, "Mg–Zr": {"least_angstrom": 3.11, "mean_angstrom": 3.25, "film_atoms": 8, "film_atoms_near_the_least": 8, "near_means_within_angstrom": 0.35}}, "in_the_top_angstrom_of_a_cell_of_the_bare_face": "4 O and 2 Zr", "area_angstrom2": 111.5, "film_principal_strains": [-0.0375, -0.053], "angle_as_laid_between_film_shortest_in_plane_bond_and_face_shortest_repeat_degrees": 19.8, "k_mesh": [3, 2, 1], "electron_barrier_with_HSE06_edges_eV": 1.21, "ceramic_HSE06_gap_on_its_mesh_eV": 5.52, "barrier_range_over_the_middle_atoms_eV": 0.52, "barrier_definition": "The bulk's HSE06 conduction edge, lined up on the electrostatic potential at the slab's middle atoms, less the slab's r²SCAN+rVV10 Fermi level. The range is the span of those atoms' line-ups. That span is between single sites of a thin, relaxed slab, and isn't the mean's error. In 173 test designs the innermost atoms alone moved the mean by at most about 0.25 eV.", "bulk_HSE06_and_r2SCAN_edges_seconds_on_16_CPUs": 137, "crystals": ["ZrO₂ is indexed in Pca21, with a = 5.271 Å, b = 5.061 Å, c = 5.084 Å, as DFT relaxed it. It started from the Materials Project's entry mp-556605, which PET-MAD relaxed first.", "AgMg is indexed in Pm-3m, with a = 3.288 Å, as DFT relaxed it. It started from the Crystallography Open Database's entry 1509456, which PET-MAD relaxed first."], "structure_relaxed_by_PET_MAD": {"cell_angstrom": [[-7.308, 5.084, 0.0], [-7.308, -10.169, 0.0], [0.0, 0.0, 30.245]], "elements": ["O", "O", "O", "O", "O", "O", "O", "O", "O", "Zr", "Zr", "Zr", "Zr", "Zr", "Zr", "O", "O", "O", "O", "O", "O", "Zr", "Zr", "Zr", "Zr", "Zr", "Zr", "O", "O", "O", "O", "O", "O", "O", "O", "O", "O", "O", "O", "O", "O", "O", "O", "O", "O", "Zr", "Zr", "Zr", "Zr", "Zr", "Zr", "O", "O", "O", "O", "O", "O", "Zr", "Zr", "Zr", "Zr", "Zr", "Zr", "O", "O", "O", "O", "O", "O", "O", "O", "O", "O", "O", "O", "O", "O", "O", "O", "O", "O", "Zr", "Zr", "Zr", "Zr", "Zr", "Zr", "O", "O", "O", "O", "O", "O", "Zr", "Zr", "Zr", "Zr", "Zr", "Zr", "O", "O", "O", "O", "O", "O", "O", "O", "O", "Mg", "Mg", "Mg", "Mg", "Mg", "Mg", "Mg", "Mg", "Ag", "Ag", "Ag", "Ag", "Ag", "Ag", "Ag", "Ag", "Mg", "Mg", "Mg", "Mg", "Mg", "Mg", "Mg", "Mg", "Ag", "Ag", "Ag", "Ag", "Ag", "Ag", "Ag", "Ag", "Mg", "Mg", "Mg", "Mg", "Mg", "Mg", "Mg", "Mg", "Ag", "Ag", "Ag", "Ag", "Ag", "Ag", "Ag", "Ag", "Mg", "Mg", "Mg", "Mg", "Mg", "Mg", "Mg", "Mg", "Ag", "Ag", "Ag", "Ag", "Ag", "Ag", "Ag", "Ag"], "positions_angstrom": [[-9.794, -3.877, 5.5], [-2.486, 1.207, 5.5], [-9.794, 1.207, 5.5], [-6.895, -6.737, 5.522], [-6.895, 3.432, 5.522], [-6.895, -1.652, 5.522], [-9.684, -1.245, 5.686], [-9.684, -6.33, 5.686], [-2.376, -1.245, 5.686], [-11.385, -5.068, 5.941], [-4.077, 0.016, 5.941], [-4.077, -5.068, 5.941], [-8.015, -5.159, 5.969], [-0.707, -0.075, 5.969], [-8.014, -0.075, 5.969], [-13.302, -4.239, 6.035], [-5.995, 0.846, 6.035], [-5.995, -4.239, 6.035], [-11.787, -1.805, 6.818], [-11.787, -6.889, 6.818], [-4.48, -1.805, 6.818], [-9.81, -2.55, 7.251], [-9.81, -7.635, 7.251], [-2.503, -2.55, 7.251], [-6.332, -7.603, 7.267], [-6.332, 2.565, 7.267], [-6.332, -2.519, 7.267], [-8.114, -3.813, 7.598], [-8.114, -8.898, 7.598], [-8.114, 1.271, 7.598], [-10.989, -4.342, 7.717], [-3.681, 0.742, 7.717], [-3.681, -4.342, 7.717], [-8.056, -1.252, 7.718], [-8.056, -6.336, 7.718], [-8.056, 3.832, 7.718], [-13.272, -3.821, 9.092], [-5.965, 1.264, 9.092], [-5.965, -3.821, 9.092], [-10.411, -1.83, 9.13], [-10.411, -6.914, 9.13], [-3.103, -1.83, 9.13], [-5.863, -6.356, 9.201], [-5.863, 3.813, 9.201], [-5.863, -1.271, 9.201], [-7.686, -5.062, 9.422], [-0.378, 0.022, 9.422], [-7.686, 0.022, 9.422], [-11.505, -5.102, 9.591], [-4.197, -0.018, 9.591], [-4.197, -5.102, 9.591], [-9.514, -4.374, 10.001], [-2.206, 0.711, 10.001], [-9.514, 0.711, 10.001], [-7.991, -1.825, 10.517], [-7.991, -6.906, 10.499], [-7.993, 3.286, 10.524], [-6.045, -7.61, 10.911], [-6.013, 2.54, 10.886], [-6.04, -2.549, 10.897], [-9.822, -2.553, 11.026], [-9.816, -7.624, 11.029], [-2.506, -2.528, 11.019], [-11.672, -3.825, 11.285], [-4.378, 1.244, 11.275], [-4.376, -3.833, 11.292], [-7.109, -9.418, 11.338], [-7.091, 0.717, 11.338], [-7.08, -4.387, 11.424], [-11.571, -1.293, 11.373], [-11.545, -6.383, 11.353], [-4.246, -1.297, 11.387], [-9.457, -3.818, 12.76], [-2.252, 1.267, 12.747], [-9.504, 1.274, 12.716], [-6.556, -6.868, 12.868], [-6.552, 3.245, 12.786], [-6.521, -1.819, 12.807], [-9.444, -1.295, 12.831], [-9.36, -6.355, 12.87], [-2.11, -1.297, 12.872], [-11.201, -5.102, 13.038], [-3.88, -0.008, 13.055], [-3.85, -5.086, 12.986], [-7.67, -5.138, 13.263], [-0.365, -0.081, 13.091], [-7.701, -0.056, 13.11], [-13.005, -4.395, 13.711], [-5.656, 0.658, 13.78], [-5.568, -4.405, 13.968], [-11.567, -1.73, 14.399], [-11.535, -6.961, 14.177], [-4.211, -1.766, 14.461], [-9.593, -2.629, 14.561], [-9.596, -7.655, 14.553], [-2.197, -2.572, 14.566], [-6.174, -7.752, 14.77], [-6.082, 2.483, 14.715], [-6.166, -2.527, 14.733], [-7.831, -3.834, 14.954], [-7.902, -8.936, 14.674], [-7.827, 1.266, 14.712], [-10.542, -4.444, 14.88], [-3.074, 0.564, 15.062], [-2.954, -4.497, 14.971], [-7.912, -1.33, 14.896], [-7.892, -6.524, 15.149], [-7.777, 3.757, 14.976], [-8.569, 0.05, 16.186], [-11.509, 4.54, 16.268], [-11.742, -0.235, 15.846], [-15.033, 1.197, 17.113], [-11.082, -4.964, 16.621], [-15.593, -1.839, 17.33], [-13.647, -6.312, 17.783], [-15.878, -4.961, 16.199], [-11.946, 1.739, 17.684], [-6.569, -1.414, 17.651], [-13.082, -0.972, 17.892], [-10.264, -2.24, 17.56], [-13.3, -3.67, 17.626], [-10.92, -7.65, 17.429], [-16.654, -7.181, 17.654], [-13.492, -8.892, 17.596], [-10.459, 2.604, 20.13], [-6.802, 0.015, 20.086], [-11.973, 0.028, 20.082], [-8.702, -2.353, 19.909], [-14.134, -2.498, 20.088], [-10.406, -5.081, 19.7], [-15.935, -5.031, 19.631], [-12.218, -7.739, 20.063], [-9.363, 0.304, 18.783], [-13.231, 2.5, 20.147], [-11.453, -2.616, 20.061], [-14.959, 0.083, 19.807], [-13.163, -5.084, 20.167], [-16.84, -2.528, 20.046], [-14.988, -7.582, 20.015], [-18.678, -5.155, 19.042], [-8.604, 1.274, 22.42], [-12.258, 3.816, 22.42], [-10.431, -1.268, 22.42], [-14.085, 1.274, 22.42], [-12.258, -3.81, 22.42], [-15.912, -1.268, 22.42], [-14.085, -6.352, 22.42], [-17.738, -3.81, 22.42], [-11.344, 1.274, 22.42], [-7.69, -1.268, 22.42], [-13.171, -1.268, 22.42], [-9.517, -3.81, 22.42], [-14.998, -3.81, 22.42], [-11.344, -6.352, 22.42], [-16.825, -6.352, 22.42], [-13.171, -8.895, 22.42], [-10.431, 2.545, 24.745], [-6.777, 0.003, 24.745], [-12.258, 0.003, 24.745], [-8.604, -2.539, 24.745], [-14.085, -2.539, 24.745], [-10.431, -5.081, 24.745], [-15.912, -5.081, 24.745], [-12.258, -7.624, 24.745], [-9.517, 0.003, 24.745], [-13.171, 2.545, 24.745], [-11.344, -2.539, 24.745], [-14.998, 0.003, 24.745], [-13.171, -5.081, 24.745], [-16.825, -2.539, 24.745], [-14.998, -7.624, 24.745], [-18.652, -5.081, 24.745]]}, "structure_relaxed_by_DFT": {"cell_angstrom": [[-7.308, 5.084, 0.0], [-7.308, -10.169, 0.0], [0.0, 0.0, 30.245]], "elements": ["O", "O", "O", "O", "O", "O", "O", "O", "O", "Zr", "Zr", "Zr", "Zr", "Zr", "Zr", "O", "O", "O", "O", "O", "O", "Zr", "Zr", "Zr", "Zr", "Zr", "Zr", "O", "O", "O", "O", "O", "O", "O", "O", "O", "O", "O", "O", "O", "O", "O", "O", "O", "O", "Zr", "Zr", "Zr", "Zr", "Zr", "Zr", "O", "O", "O", "O", "O", "O", "Zr", "Zr", "Zr", "Zr", "Zr", "Zr", "O", "O", "O", "O", "O", "O", "O", "O", "O", "O", "O", "O", "O", "O", "O", "O", "O", "O", "Zr", "Zr", "Zr", "Zr", "Zr", "Zr", "O", "O", "O", "O", "O", "O", "Zr", "Zr", "Zr", "Zr", "Zr", "Zr", "O", "O", "O", "O", "O", "O", "O", "O", "O", "Mg", "Mg", "Mg", "Mg", "Mg", "Mg", "Mg", "Mg", "Ag", "Ag", "Ag", "Ag", "Ag", "Ag", "Ag", "Ag", "Mg", "Mg", "Mg", "Mg", "Mg", "Mg", "Mg", "Mg", "Ag", "Ag", "Ag", "Ag", "Ag", "Ag", "Ag", "Ag", "Mg", "Mg", "Mg", "Mg", "Mg", "Mg", "Mg", "Mg", "Ag", "Ag", "Ag", "Ag", "Ag", "Ag", "Ag", "Ag", "Mg", "Mg", "Mg", "Mg", "Mg", "Mg", "Mg", "Mg", "Ag", "Ag", "Ag", "Ag", "Ag", "Ag", "Ag", "Ag"], "positions_angstrom": [[-9.794, -3.877, 5.5], [-2.486, 1.207, 5.5], [-9.794, 1.207, 5.5], [-6.895, -6.737, 5.522], [-6.895, 3.432, 5.522], [-6.895, -1.652, 5.522], [-9.684, -1.245, 5.686], [-9.684, -6.33, 5.686], [-2.376, -1.245, 5.686], [-11.385, -5.068, 5.941], [-4.077, 0.016, 5.941], [-4.077, -5.068, 5.941], [-8.015, -5.159, 5.969], [-0.707, -0.075, 5.969], [-8.014, -0.075, 5.969], [-13.302, -4.239, 6.035], [-5.995, 0.846, 6.035], [-5.995, -4.239, 6.035], [-11.787, -1.805, 6.818], [-11.787, -6.889, 6.818], [-4.48, -1.805, 6.818], [-9.81, -2.55, 7.251], [-9.81, -7.635, 7.251], [-2.503, -2.55, 7.251], [-6.332, -7.603, 7.267], [-6.332, 2.565, 7.267], [-6.332, -2.519, 7.267], [-8.114, -3.813, 7.598], [-8.114, -8.898, 7.598], [-8.114, 1.271, 7.598], [-10.989, -4.342, 7.717], [-3.681, 0.742, 7.717], [-3.681, -4.342, 7.717], [-8.056, -1.252, 7.718], [-8.056, -6.336, 7.718], [-8.056, 3.832, 7.718], [-13.272, -3.821, 9.092], [-5.965, 1.264, 9.092], [-5.965, -3.821, 9.092], [-10.411, -1.83, 9.13], [-10.411, -6.914, 9.13], [-3.103, -1.83, 9.13], [-5.863, -6.356, 9.201], [-5.863, 3.813, 9.201], [-5.863, -1.271, 9.201], [-7.686, -5.062, 9.422], [-0.378, 0.022, 9.422], [-7.686, 0.022, 9.422], [-11.505, -5.102, 9.591], [-4.197, -0.018, 9.591], [-4.197, -5.102, 9.591], [-9.514, -4.374, 10.001], [-2.206, 0.711, 10.001], [-9.514, 0.711, 10.001], [-7.998, -1.819, 10.493], [-7.992, -6.92, 10.471], [-7.999, 3.276, 10.492], [-6.043, -7.61, 10.922], [-6.022, 2.545, 10.898], [-6.041, -2.556, 10.905], [-9.826, -2.544, 11.048], [-9.82, -7.616, 11.05], [-2.517, -2.528, 11.042], [-11.668, -3.817, 11.272], [-4.373, 1.258, 11.264], [-4.374, -3.823, 11.264], [-7.103, -9.433, 11.324], [-7.093, 0.72, 11.323], [-7.097, -4.39, 11.366], [-11.558, -1.282, 11.367], [-11.551, -6.373, 11.342], [-4.243, -1.285, 11.381], [-9.457, -3.814, 12.753], [-2.226, 1.272, 12.735], [-9.52, 1.273, 12.704], [-6.51, -6.866, 12.83], [-6.548, 3.255, 12.772], [-6.526, -1.804, 12.782], [-9.443, -1.297, 12.828], [-9.366, -6.353, 12.832], [-2.106, -1.297, 12.858], [-11.21, -5.097, 13.062], [-3.877, 0.007, 13.083], [-3.884, -5.08, 13.053], [-7.677, -5.125, 13.257], [-0.379, -0.059, 13.112], [-7.73, -0.04, 13.106], [-13.019, -4.373, 13.693], [-5.677, 0.665, 13.763], [-5.656, -4.344, 13.794], [-11.55, -1.708, 14.442], [-11.528, -6.964, 14.154], [-4.217, -1.75, 14.456], [-9.561, -2.623, 14.559], [-9.58, -7.63, 14.556], [-2.212, -2.556, 14.578], [-6.176, -7.71, 14.75], [-6.088, 2.487, 14.687], [-6.152, -2.528, 14.683], [-7.838, -3.808, 14.941], [-7.9, -8.905, 14.696], [-7.845, 1.293, 14.695], [-10.56, -4.434, 14.887], [-3.085, 0.56, 15.019], [-3.017, -4.473, 14.946], [-7.88, -1.295, 14.873], [-7.851, -6.458, 15.008], [-7.775, 3.789, 14.945], [-8.401, 0.074, 16.234], [-11.47, 4.576, 16.35], [-11.381, -0.471, 16.152], [-15.021, 1.129, 17.111], [-11.028, -4.869, 16.708], [-15.706, -1.905, 17.561], [-13.592, -6.302, 17.756], [-15.834, -4.947, 16.224], [-11.958, 1.692, 17.706], [-6.553, -1.458, 17.687], [-13.198, -0.942, 17.882], [-10.002, -2.307, 17.598], [-13.365, -3.653, 17.634], [-10.971, -7.643, 17.47], [-16.646, -7.224, 17.619], [-13.489, -8.907, 17.62], [-10.408, 2.594, 20.122], [-6.842, 0.038, 20.082], [-11.942, 0.011, 20.065], [-8.664, -2.345, 20.0], [-14.119, -2.491, 20.116], [-10.343, -5.087, 19.696], [-15.928, -4.985, 19.46], [-12.21, -7.732, 20.066], [-9.394, 0.266, 18.774], [-13.179, 2.518, 20.174], [-11.424, -2.634, 20.009], [-14.898, 0.126, 19.89], [-13.134, -5.076, 20.17], [-16.842, -2.545, 20.139], [-14.972, -7.528, 19.992], [-18.729, -5.187, 19.15], [-8.589, 1.29, 22.431], [-12.243, 3.833, 22.431], [-10.416, -1.252, 22.431], [-14.07, 1.29, 22.431], [-12.243, -3.794, 22.431], [-15.897, -1.252, 22.431], [-14.07, -6.336, 22.431], [-17.724, -3.794, 22.431], [-11.33, 1.29, 22.431], [-7.676, -1.252, 22.431], [-13.157, -1.252, 22.431], [-9.503, -3.794, 22.431], [-14.984, -3.794, 22.431], [-11.33, -6.336, 22.431], [-16.81, -6.336, 22.431], [-13.157, -8.878, 22.431], [-10.416, 2.562, 24.755], [-6.762, 0.019, 24.755], [-12.243, 0.019, 24.755], [-8.589, -2.523, 24.755], [-14.07, -2.523, 24.755], [-10.416, -5.065, 24.755], [-15.897, -5.065, 24.755], [-12.243, -7.607, 24.755], [-9.503, 0.019, 24.755], [-13.156, 2.562, 24.755], [-11.33, -2.523, 24.755], [-14.984, 0.019, 24.755], [-13.156, -5.065, 24.755], [-16.81, -2.523, 24.755], [-14.984, -7.607, 24.755], [-18.637, -5.065, 24.755]]}, "notes_on_the_results": {"warnings": ["The first layer's atoms have moved sideways against one another by 1.2 Å in rms, so that layer has turned or rearranged under the rest of the film, and the results are for that structure. In PET-MAD this placing takes 1.43 J/m² to part, against a median of 1.19 for all 16.", "Relaxed from where they part, the two sides would give 1.81 J/m². The work to part is less, since a side lies lower when it's relaxed as it was first made.", "In every placing that PET-MAD tried, some atom left its layer, so this interface is not abrupt."]}, "run_times": ["search of a film's placings with PET-MAD (172 atoms): 258 s on 16 vCPUs (AMD EPYC).", "r²SCAN+rVV10 relaxation of a slab, 5 runs (64 to 172 atoms): 37 to 1,303 s each on 16 vCPUs (AMD EPYC, Intel Xeon).", "r²SCAN+rVV10 levels of a slab (172 atoms): 181 s on 16 vCPUs (AMD EPYC)."]}